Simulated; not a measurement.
{"title": "Diffusion of Pd through Ni₃Si, by Ni vacancies", "series": ["Guests in Ni₃Si, on the Ni site", "Pd in silicides, on a metal's site"], "method": "Plane-wave PAW DFT in our DFT code, in a neutral periodic cell of the ideal crystal, of fixed size, at 0 K, with no zero-point energy or spin–orbit coupling. The learned potential PET-MAD-S 1.6 proposed starting structures, and gives none of the values. r²SCAN relaxed them with quicker settings: a 2×2×2 k-mesh, a smearing of 0.2 eV, coarser grids, larger cores for a host's late metals, and plane waves that fade out around 390 eV. r²SCAN's energies are single points at those structures, on a 7×7×7 mesh (interpolated from a coarser one) with that cutoff at 510 eV and a search for lower electronic and magnetic states, and are extrapolated from a smearing of 0.1 eV to none. PBEsol, RPBE and optB86b-vdW gave single points on the coarse mesh, with spin only where r²SCAN has moments and with those structures stretched to each one's own lattice, and take r²SCAN's correction for the mesh.", "search": "The potential found 8 forms and tried 36 paths between them. r²SCAN then made 9 relaxations, screened the saddles that could matter by single points, and made 5 climbing-image elastic bands, from bent starts. No saddle's vibrations were calculated. The search allows one vacancy, within 4.5 Å of the guest, and at most one host atom on a wrong site, so it leaves out clusters of vacancies. This is diffusion through the perfect lattice, while in a real film grain boundaries are often much faster.", "definitions": "The migration barrier is the highest saddle of the lowest path found on which the guest can travel without end, over the defect's lowest form. The pair has to travel as a whole, so the vacancy must also get round the guest, or leave it and come back. A binding energy is positive where the two attract. The activation energies are the highest saddle over the lone guest on its site, with and without the cost of making the vacancy, and hold at low temperature while few guests are paired. But where a vacancy costs less than the binding energy, most guests on these sites are paired in equilibrium, so the one with equilibrium vacancies counts from the pair, and equals the migration barrier. Clusters aren't allowed for. A guest that prefers another sort of site has to pay that difference too. A removed host atom goes to a reservoir at either of two limits. Each is where the host meets that pure element (face-centred cubic Ni; diamond-cubic Si) or, if that comes first, where the other element's vacancies cost nothing. Each method has its own limits, which are named as in r²SCAN. These are outer bounds, which ignore antisites, the host's other compounds and any that the guest would form. A relaxation volume is by how much the defect would swell a free crystal, and directions are on the conventional cell's three axes.", "known_errors": "Against measurements, the main method's activation energies with equilibrium vacancies, taken at a pure element's chemical potential or midway between the two and not at these records' narrower limits, were 51% off on average (2.25 eV, and at worst 101% too high, for Mo in MoSi₂) for 10 cases in TiC, ZrC, NbC, NiAl, MoSi₂, TiSi₂, CoSi₂ and TiN, and 9 were too high. That misses our mark for the values. The other functionals erred alike. The cell's size and the search's limits explain a part. The rest, which wasn't tested, is probably that real samples are off stoichiometry, and diffuse by clusters of defects or along boundaries. So diffusion in a real film may be many decades faster. The barrier wasn't checked apart from the other terms. In tests, a final mesh 1.6 times as dense moved 9 barriers by 0.01 eV on average (0.4% of their size, and 0.03 eV at most), and 21 vacancies' formation energies by 0.03 eV on average (1.4% of their size, and 0.13 eV at most). Cells of twice the size moved 14 barriers by 0.09 eV on average (3.0% of their size, and 0.39 eV at most), and 12 vacancies' formation energies by 0.07 eV on average (2.3% of their size, and 0.29 eV at most). VASP in our DFT code's place moved 7 barriers by 0.01 eV on average (0.3% of their size, and 0.02 eV at most), and 4 vacancies' formation energies by 0.01 eV on average (0.3% of their size, and 0.02 eV at most). The search can miss a lower path or form. Of 53 routes that a test searched again, twice as hard and with other potentials, 4 ended with a saddle or a resting form over 0.1 eV lower, and 2 with one that much higher, by up to 23% of the barrier. Binding energies are less sure in proportion. The denser mesh moved 7 of them by 0.03 eV on average (9% of their size, and 0.06 eV at most), and the larger cells moved 10 by 0.04 eV (10%, and 0.14 eV at most).", "doubts": ["Some of these results are doubtful; see the notes after them."], "host": {"name": "Ni₃Si", "structure": "Cu₃Au type", "space_group": "Pm-3m (221)", "r²SCAN lattice constants, Å": [3.464, 3.464, 3.464], "r²SCAN bulk modulus, GPa": 240, "supercell": "108 sites, at least 10.39 Å from their images", "formation energy, eV per atom": {"r²SCAN": -0.43, "PBEsol": -0.53, "RPBE": -0.43, "optB86b-vdW": -0.45}, "r²SCAN mean Bader charges, e": {"Ni": -0.16, "Si": 0.47}, "r²SCAN chemical potentials, in eV from the pure elements'": {"Ni-rich": {"Ni": 0.0, "Si": -1.74}, "Si-rich": {"Ni": -0.58, "Si": 0.0}}}, "values": {"migration barrier, eV": {"r²SCAN": 1.23, "PBEsol": 1.25, "RPBE": 1.07, "optB86b-vdW": 1.12}, "vacancy's formation energy, eV": {"against pure Ni": {"r²SCAN": 1.57, "PBEsol": 1.7, "RPBE": 1.43, "optB86b-vdW": 1.56}, "Ni-rich": {"r²SCAN": 1.57, "PBEsol": 1.7, "RPBE": 1.43, "optB86b-vdW": 1.56}, "Si-rich": {"r²SCAN": 0.99, "PBEsol": 1.0, "RPBE": 0.86, "optB86b-vdW": 0.96}}, "activation energy with equilibrium vacancies, eV": {"Ni-rich": {"r²SCAN": 2.57, "PBEsol": 2.75, "RPBE": 2.3, "optB86b-vdW": 2.49}, "Si-rich": {"r²SCAN": 1.99, "PBEsol": 2.04, "RPBE": 1.73, "optB86b-vdW": 1.88}}, "binding energy of the lowest pair, eV": {"r²SCAN": 0.23, "PBEsol": 0.2, "RPBE": 0.2, "optB86b-vdW": 0.2}, "activation energy at a fixed concentration of vacancies, eV": {"r²SCAN": 1.01, "PBEsol": 1.04, "RPBE": 0.87, "optB86b-vdW": 0.93}, "r²SCAN binding energy of a pair 4.24 Å apart, partly with the quicker settings, eV": 0.01, "the path's highest hop that moves the guest": {"in which": "the guest moves 2.09 Å", "its top over the lowest pair, eV": {"r²SCAN": 0.9, "PBEsol": 0.89, "RPBE": 0.7, "optB86b-vdW": 0.76}}, "directions": "That barrier is for travel in all three dimensions.", "agreement": "r²SCAN, PBEsol, RPBE and optB86b-vdW put the migration barrier from 1.07 to 1.25 eV, a spread of 15% of r²SCAN's value."}, "rates": {"about": "Each is log₁₀ of a rate in s⁻¹, as ν exp(−E/kT) with that functional's energy. ν is 4.4 THz, the frequency in a sine-shaped well of the limiting hop's r²SCAN height, length and mass. That leaves out the entropy and the number of equivalent hops, which can add two or more decades, and an error of 0.1 eV is 0.75 decades at 400 °C.", "one pair's passages over the highest saddle": {"100 °C": {"r²SCAN": -4.0, "PBEsol": -4.2, "RPBE": -1.7, "optB86b-vdW": -2.5}, "400 °C": {"r²SCAN": 3.4, "PBEsol": 3.3, "RPBE": 4.7, "optB86b-vdW": 4.2}, "800 °C": {"r²SCAN": 6.9, "PBEsol": 6.8, "RPBE": 7.6, "optB86b-vdW": 7.4}}}, "the lowest form, in r²SCAN": {"form": "The guest is on a site of Ni, 0.19 Å from its centre. Empty site: Ni (2.3 Å from the guest).", "guest's nearest atoms' distances, Å": {"Si": [2.43, 2.43, 2.61, 2.61], "Ni": [2.48, 2.48, 2.5, 2.54, 2.55, 2.55, 2.62]}, "guest's Bader charge, e": -0.56, "guest's Bader volume, Å³": 15.2, "guest's moment, μB": 0.0, "relaxation volume, Å³": 1.9, "atoms around the guest (x y z from it, Å)": "Si 1.81 -1.61 -0.10; Si -1.81 -1.61 -0.10; Ni 1.78 0.16 1.73; Ni -1.78 0.16 1.73; Ni 0.00 -1.60 -1.92; Ni 0.00 1.90 1.69; Ni 1.75 0.16 -1.85; Ni -1.75 0.16 -1.85; Si 1.76 1.93 -0.07; Si -1.76 1.93 -0.07; Ni 0.00 1.90 -1.81; Ni 0.00 -3.19 -0.07; Ni 0.00 0.11 3.37; Ni 3.44 0.18 -0.08; Ni -3.45 0.18 -0.08"}, "the highest saddle, in r²SCAN": {"on a hop in which": "an atom of Ni moves 2.34 Å", "that atom's nearest atoms' distances, Å": {"Si": [2.23, 2.23], "Ni": [2.32, 2.32, 2.66, 2.67, 2.74], "Pd": [2.58]}, "guest's nearest atoms' distances, Å": {"Ni": [2.49, 2.49, 2.49, 2.51, 2.53, 2.53, 2.54, 2.58], "Si": [2.51, 2.51, 2.57, 2.57]}, "guest's Bader charge, e": -0.54, "guest's Bader volume, Å³": 14.3, "guest's moment, μB": 0.03, "relaxation volume, Å³": 4.3, "atoms around the guest (x y z from it, Å)": "Ni 0.06 -1.74 -1.77; Ni 0.06 1.74 -1.77; Ni 1.76 0.00 1.75; Si -1.79 -1.76 0.02; Si -1.79 1.76 0.02; Ni -1.76 0.00 -1.80; Ni -0.01 -1.76 1.82; Ni -0.01 1.76 1.82; Ni -1.77 0.00 1.82; Si 1.71 -1.91 0.07; Si 1.71 1.91 0.07; Ni 2.45 0.00 -0.81; Ni 0.07 0.00 -3.43; Ni -3.45 0.00 0.02; Ni -0.03 -3.46 0.03; Ni -0.03 3.46 0.03"}, "path": {"about": "Energies here are r²SCAN's with the quicker settings, over form A, which is the lowest with the final ones. These hops can be repeated without end, and each round advances the guest by 2.0 Å along [1 1 -1] on average.", "forms": {"A": {"energy, eV": 0.0, "form": "The guest is on a site of Ni, 0.19 Å from its centre. Empty site: Ni (2.3 Å from the guest)."}, "B": {"energy, eV": 0.26, "form": "The guest is on a site of Ni, 0.01 Å from its centre. Empty site: Ni (3.5 Å from the guest)."}, "C": {"energy, eV": 0.18, "form": "The guest is on a site of Ni, 0.04 Å from its centre. Empty site: Ni (3.4 Å from the guest)."}}, "hops": [{"from": "A", "to": "B", "in which": "an atom of Ni moves 2.34 Å", "top, eV": 1.29}, {"from": "B", "to": "A", "in which": "an atom of Ni moves 2.34 Å", "top, eV": 1.29}, {"from": "A", "to": "C", "in which": "an atom of Ni moves 2.31 Å", "top, eV": 1.11}, {"from": "C", "to": "A", "in which": "an atom of Ni moves 2.31 Å", "top, eV": 1.11}, {"from": "A", "to": "A", "in which": "the guest moves 2.09 Å", "top, eV": 0.89}]}, "notes_on_the_results": {"doubts": ["A host atom's hop limits the path, and atoms can take wrong sites well under its top. Cycles with two host atoms on wrong sites weren't tried, so the barrier is an upper bound."]}, "run_times": ["r²SCAN relaxation of the perfect supercell, in our DFT code (108 atoms): 38 s on 16 vCPUs (AMD EPYC).", "r²SCAN single points at the full cutoff, on the fine mesh with a search for lower electronic states, and on the coarse mesh, in our DFT code, 8 runs (107 to 108 atoms): 65 to 119 s each on one H100.", "single points in PBEsol, RPBE, optB86b-vdW, in our DFT code, 4 runs (107 to 108 atoms): 24 to 111 s each on one H100.", "relaxations of a reference crystal or molecule in each functional, in our DFT code, 8 runs (1 to 8 atoms): 6 to 22 s each on 8 vCPUs (AMD EPYC, Intel Xeon).", "a search for forms and paths with the learned potential PET-MAD-S 1.6, which only proposes structures (107 atoms): 404 s on 8 vCPUs (Intel Xeon).", "a stretch of the search for the lowest path, which is many r²SCAN relaxations and elastic bands, in our DFT code (107 atoms): 60 s on one H100.", "a search for single sites' forms with the learned potential PET-MAD-S 1.6, which only proposes structures, 2 runs (107 to 108 atoms): 76 to 270 s each on 4 vCPUs (AMD EPYC, Intel Xeon).", "r²SCAN relaxations of one site, in our DFT code, 2 runs (107 to 108 atoms): 87 to 102 s each on 8 vCPUs (AMD EPYC, Intel Xeon 6975P-C)."]}